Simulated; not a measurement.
{"formula": "ZrMoN", "space_group": "P4/nmm", "property": "electric field gradients and quadrupole couplings", "method": {"name": "r²SCAN", "program": "dft", "known_error": "In our tests on 74 crystals, 83 quadrupole couplings of various elements lay typically 10% from the measured ones, and within 25% four times in five, though small ones can be far off."}, "notes": ["The gradients are for atoms at rest. Vzz is the tensor's principal value of largest size. A coupling is the size of eQVzz/h, for the isotope's tabulated quadrupole moment Q (Stone, IAEA, INDC(NDS)-0833, 2021)."], "caution": "Some of these results are doubtful; see the notes after them.", "values": {"sites": {"Zr": {"Vzz_1e21_V_per_m2": 0.57, "asymmetry": 0.0, "isotope": "91Zr", "quadrupole_coupling_size_MHz": 2.4, "highest_NQR_line_MHz": 0.721}, "Mo": {"Vzz_1e21_V_per_m2": 1.11, "asymmetry": 0.0, "isotope": "95Mo", "quadrupole_coupling_size_MHz": 0.592, "highest_NQR_line_MHz": 0.178}, "N": {"Vzz_1e21_V_per_m2": 1.44, "asymmetry": 0.0, "Vzz_axis": "along c (along its bonds to Mo and Zr)", "isotope": "14N", "quadrupole_coupling_size_MHz": 0.714, "highest_NQR_line_MHz": 0.535}}}, "structure": {"origin_choice": 2, "cell": {"a": 3.215, "c": 7.812}, "sites": [["Zr", "2c", 0.25, 0.25, 0.1567], ["Mo", "2c", 0.25, 0.25, 0.5839], ["N", "2c", 0.25, 0.25, 0.8654]], "relaxed_in": "r²SCAN", "starting_structure": "a calculated one from the Alexandria database"}, "ground_state": {"method": "r²SCAN", "program": "dft", "energy_above_hull_meV_per_atom": 27, "magnetic_order": "none"}, "notes_on_the_results": {"notes": ["By Löwdin's projections, N's p orbital along the axis of Vzz holds 1.38 electrons, and the two across it 1.44 each on average. These counts move charge from anions to cations, so they compare only between sites with like neighbours, and to about 0.03 electron. In our tests an imbalance of under 0.2 electron followed the gradient poorly.", "At Zr and Mo, a coarser mesh of k-points may change the gradient by up to a quarter, or by 0.04 × 10²¹ V/m² where it is small."]}, "run_times": {"this_property": ["r²SCAN single point with electric field gradients (6 atoms, 4,732 k-points): 7 s on 16 vCPUs (AMD EPYC).", "r²SCAN single point with electric field gradients (6 atoms, 2,250 k-points): 9 s on 4 vCPUs (AMD EPYC).", "r²SCAN single point (6 atoms, 1,152 k-points): 17 s on 4 vCPUs (Intel Xeon).", "Together these used 3.6 vCPU-minutes."]}}